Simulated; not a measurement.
{"formula": "CsHgNpS3", "space_group": "Cmcm", "property": "refractive index and optical absorption", "method": {"name": "r²SCAN+rVV10 by independent particles, moved to HSE06's gap, without excitons, local fields, phonons or spin–orbit coupling", "program": "dft", "known_error": "In our test on PbTe, whose gap spin–orbit coupling nearly closes, this method falsely made it a solar cell of 28% efficiency."}, "notes": ["Spin–orbit coupling, which is left out, splits a partly filled f shell, and may change the gap and this spectrum markedly.", "The onsets share the error of HSE06's gap. We have no test on such magnets, and in our tests on four magnetic dioxides of actinides HSE06 missed the measured gap by 0.3 eV on average.", "The remaining notes are on the crystal's structure and ground state.", "A partly filled 5f shell has several states in r²SCAN, and a calculation can end in one that is up to 0.1 eV per atom above the lowest, with another gap and another ranking of the magnetic orders.", "The ground state's moments on neptunium are the spins alone, without the orbital moments that spin–orbit coupling brings. The real moments on neptunium, and their order, may be quite different, or they may vanish.", "r²SCAN puts the filled 5f levels of neptunium too high and the empty ones too low, so the real gap may be much wider than r²SCAN's.", "The ground state's two gaps alone don't show whether spin–orbit coupling has inverted the bands.", "With spin–orbit coupling a gap in r²SCAN+rVV10 is usually too narrow, unless the bands are inverted, so it needn't be nearer the real one than the gap without.", "r²SCAN+rVV10 can choose the wrong magnetic order, or give one to a crystal that really has none."], "caution": "Some of these results are doubtful; see the notes after them.", "structure": {"cell": {"a": 4.221, "b": 15.267, "c": 10.869}, "sites": [["Cs", "4c", 0, 0.2631, 0.25], ["Hg", "4c", 0, 0.5527, 0.25], ["Np", "4a", 0, 0, 0], ["S", "4c", 0, 0.9445, 0.25], ["S", "8f", 0, 0.3785, 0.5445]], "relaxed_in": "r²SCAN+rVV10", "starting_structure": "a calculated one from the Open Quantum Materials Database"}, "values": {"refractive_index_at_long_wavelengths": 2.34, "electronic_permittivity": 5.47, "refractive_index_at_589_nm": 2.55, "refractive_index_at_589_nm_by_polarisation": {"along a": 2.8, "along b": 2.28, "along c": 2.56}, "birefringence_at_long_wavelengths": 0.249, "birefringence_at_589_nm": 0.515, "abbe_number": null, "onset_of_direct_absorption_at_1_per_μm_eV": 2.27, "onset_above_band_gap_eV": 0.8, "onset_of_direct_absorption_at_10_per_μm_eV": 2.53, "direct_absorption_at_589_nm_per_μm": 0.67, "efficiency_of_an_ideal_solar_cell_0.5_μm_thick_by_direct_absorption_percent": 20.5}, "ground_state": {"method": "r²SCAN+rVV10", "program": "dft", "energy_above_hull_meV_per_atom": 20, "magnetic_order": "ferromagnetic", "kind_of_order_is_decided_in_this_method": false}, "notes_on_the_results": {"notes": ["Spin–orbit coupling takes much of r²SCAN+rVV10's gap, so this spectrum, which lacks it, may be far from the real one.", "Every transition is moved up by 1.03 eV, which makes the least direct gap 1.47 eV, as in HSE06. That is also its band gap.", "The transition across r²SCAN+rVV10's least direct gap, at Γ, is weak: its Kane energy 2|p|²/m is 0.20 eV, as a mean over polarisations (0.00 along a, 0.00 along b and 0.59 along c). The first transition at that point whose mean Kane energy is 1 eV or more lies 1.08 eV higher.", "Direct absorption that is under 1 per μm, but can still matter in a thick piece, begins at the least direct gap of 1.47 eV.", "Some polarisation reaches 1 per μm at 1.49 eV, and at 2.64 eV all of them do, a spread of 1.15 eV. By axis, it is first reached at 2.26 eV along a, 2.64 eV along b and 1.49 eV along c. In between, the strongest absorption falls back to 1.3 per μm, at 2.22 eV.", "Up to 8 eV, the mean ε₂, smoothed by 0.1 eV, has peaks of 2.5 at 2.6 eV and 7.5 at 6.3 eV.", "Light of 589 nm lies above the direct gap, so the index there is the real part of a complex one, which we haven't tested and which can change fast with the wavelength. The mean index rises by 0.3400 from 656 to 486 nm, for an Abbe number of 4.6, which doesn't count, since the crystal absorbs at or near those wavelengths.", "Sunlight (AM1.5G) offers 30.1 mA/cm² above the band gap of 1.47 eV, of which a film 500 nm thick on a mirror, with no reflection at its front, absorbs 19.2. With only the radiative loss of a perfect absorber with that gap, a film's efficiency would be 20.5%. That is as uncertain as the absorption near the edge.", "The shift exceeds the gap that it corrects, so the strength of the absorption near the edge is uncertain. Where that absorption is strong, the index is uncertain too, even at long wavelengths. In a magnet one shift for all transitions is crude, and those within an ion's own shell, which colour many such crystals, are missing. With Np, spin–orbit coupling could lower the edge by anything from almost nothing to about 1.2 eV, and no value from this spectrum is corrected for that. If p, d or f levels of Hg and Np form a band edge, spin–orbit coupling mixes them, which can brighten a weak or forbidden transition, though not one that parity forbids, and can shrink the spread between polarisations. r²SCAN+rVV10 misplaces the f levels of Np, so the transitions from or to them are unreliable.", "The remaining notes are on the crystal's structure and ground state.", "The magnetic order is undecided, since the lowest states are too close to rank with confidence."]}, "run_times": {"this_property": ["HSE06 single point with band energies, 2 runs (12 atoms, 24 k-points, bands at 2 k-points, spin-polarised): 5.2 to 7.5 min each on 16 vCPUs (Intel Xeon).", "PBEsol+U single point, 2 runs (12 atoms, 10 k-points, spin-polarised): 10 s to 3.7 min each on 4 vCPUs (Intel Xeon).", "PBEsol+U search for the lowest filling of the orbitals (12 atoms, 10 k-points, spin-polarised, light settings): 2.4 min on 4 vCPUs (Intel Xeon).", "r²SCAN+rVV10 single point with independent-particle optics, 2 runs (12 atoms, 120 k-points, spin-polarised): 72 s (1 k-point for the optics, 40 empty bands) and 11 min (86 empty bands, k·p interpolation between the k-points) on 16 vCPUs (Intel Xeon).", "Together these used 7.2 vCPU-hours."]}}